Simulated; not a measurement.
{"formula": "BaMg2BiSb", "space_group": "P3m1", "property": "spin–orbit splittings at the band edges", "method": {"name": "r²SCAN with spin–orbit coupling", "program": "dft", "known_error": "In our tests on 11 semiconductors with no atom heavier than tellurium, r²SCAN's split-off energies were typically 5% under the measured ones (in Carrier and Wei, arXiv:cond-mat/0403409), while its gaps are usually too narrow, and its spin splittings have had only one test against measurement (Sakano et al., arXiv:1205.3005)."}, "notes": ["The bands, and so the gap, were made self-consistent with spin–orbit coupling, with no atom moved.", "Coordinates of k are in the reciprocal axes of the conventional cell.", "The remaining notes are on the crystal's structure and ground state.", "Without spin–orbit coupling, the gap in r²SCAN+rVV10 of a compound of Pb, Bi or Po can be far wider than the real one, as it is in PbTe and Bi₂Te₃.", "With spin–orbit coupling a gap in r²SCAN+rVV10 is usually too narrow, so it needn't be nearer the real one than the gap without."], "values": {"r²SCAN_gap_without_the_coupling_eV": 1.11, "r²SCAN_gap_with_the_coupling_eV": 0.64, "valence_top_at": "Γ", "conduction_bottom_at": "near k = (0.49, 0.01, 0)", "valence_spin_splitting_meV": 0, "valence_spin_splitting_coefficient_α_eV_Å": "under 0.05", "conduction_spin_splitting_meV": 5, "conduction_spin_splitting_coefficient_α_eV_Å": 0.38}, "structure": {"cell": {"a": 4.817, "c": 8.196}, "sites": [["Ba", "1a", 0, 0, 0], ["Mg", "1b", "1/3", "2/3", 0.3712], ["Mg", "1c", "2/3", "1/3", 0.6168], ["Bi", "1b", "1/3", "2/3", 0.7319], ["Sb", "1c", "2/3", "1/3", 0.2647]], "relaxed_in": "r²SCAN+rVV10", "starting_structure": "a calculated one from the Open Quantum Materials Database"}, "ground_state": {"method": "r²SCAN+rVV10", "program": "dft", "energy_above_hull_meV_per_atom": 2, "magnetic_order": "none"}, "notes_on_the_results": {"notes": ["Without the coupling, the valence edge at Γ has three levels within 109 meV. With it, the second pair of levels there lies 131 meV lower than the first, and the third 1.29 eV lower. The closest fit to one threefold level has a split-off energy of 1.22 eV. That doesn't count as a value, since without the coupling another level lies 1.01 eV lower, and the coupling here may be strong enough to mingle the two.", "Without the coupling, the conduction edge isn't a threefold level that lies clear of the other bands, so it gets no split-off energy.", "Spins at the valence edge: the band's two branches lie within 1 meV of each other. Near Γ they have no splitting that is linear in k, or one with a coefficient under 0.05 eV Å.", "Spins at the conduction edge: the band's two branches lie 5.1 meV apart. The edge lies 0.008 Å⁻¹ from M, where time reversal makes them meet, and 1.3 meV lower than the band there. Near M they part by 2αk, with a linear coefficient α of 0.38 eV Å along [0 1 0] and next to nothing across it. The spins keep mostly to one axis, roughly along [3 1 1]. Their component along it makes up 100% of their squared length, with each direction of k weighted by its splitting squared. The points that are equivalent to it, or nearly, have other axes, and over them all the share is 42%. Rashba's pattern makes up 47% of the spins' squared length, with the same weights."]}, "run_times": {"this_property": ["r²SCAN single point, 2 runs (5 atoms): 6 s (75 k-points) and 11 s (288 k-points) on 4 vCPUs (AMD EPYC).", "r²SCAN single point with band energies, 3 runs (5 atoms, 75 k-points): from 7 s (bands at 12 k-points) to 14 s (bands at 68 k-points) on 4 vCPUs (AMD EPYC), summing to 30 s.", "r²SCAN+SOC single point with band energies (5 atoms, 75 k-points, with a search for the band edges over many further k-points): 15 s on 16 vCPUs (AMD EPYC).", "Together these used 7.1 vCPU-minutes."]}}